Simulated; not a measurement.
{"formula": "Bi2GeSe4", "space_group": "R-3m", "property": "electronic permittivity and Born charges", "method": {"name": "HSE06 perturbation theory, with the ions held, on the structure from r²SCAN+rVV10", "program": "dft", "known_error": "In our tests of HSE06 on 19 crystals without moments, the electronic permittivity was typically 2% from the measured one, and at worst 35% too low."}, "notes": ["The structure's stability wasn't tested in HSE06.", "The remaining notes are on the crystal's structure and ground state.", "The ground state's two gaps alone don't show whether spin–orbit coupling has inverted the bands.", "Without spin–orbit coupling, the gap in r²SCAN+rVV10 of a compound of Pb, Bi or Po can be far wider than the real one, as it is in PbTe and Bi₂Te₃.", "With spin–orbit coupling a gap in r²SCAN+rVV10 is usually too narrow, unless the bands are inverted, so it needn't be nearer the real one than the gap without."], "caution": "Some of these results are doubtful; see the notes after them.", "structure": {"cell": {"a": 4.092, "c": 39.115}, "sites": [["Bi", "6c", 0, 0, 0.4237], ["Ge", "3a", 0, 0, 0], ["Se", "6c", 0, 0, 0.1307], ["Se", "6c", 0, 0, 0.2935]], "relaxed_in": "r²SCAN+rVV10", "starting_structure": "a calculated one from the Alexandria database"}, "values": {"electronic_permittivity": null, "refractive_index": null, "principal_refractive_indices": null, "birefringence": null, "reflectance_below_the_gap": null, "electronic_polarisability_Å3_per_formula_unit": null, "electronic_permittivity_tensor": null, "born_charges_e": null}, "ground_state": {"method": "r²SCAN+rVV10", "program": "dft", "energy_above_hull_meV_per_atom": 27, "magnetic_order": "none"}, "notes_on_the_results": {"notes": ["The numbers that follow are only as calculated, and are too unsure to count as results. The response to a field didn't converge with the k-points of our usual mesh, and no finer one was run.", "Electronic permittivity ε∞, with the ions held: 17.78 in the plane of a and b and 11.99 along c, with a mean of 15.85. Well below the gap and above the vibrations, the mean gives a refractive index of 3.981, and the birefringence is 0.755, with the lower index for a field along c.", "Born charges in e, as means over directions: Bi +5.67 (principal values +3.45, +6.78 and +6.78), Ge +5.37 (principal values +3.38, +6.36 and +6.36), Se1 −3.32 (principal values −4.29, −4.29 and −1.39), Se2 −5.04 (principal values −5.68, −5.68 and −3.76).", "Where the gap without exact exchange is narrow or closed, as it is here, HSE06's electronic permittivity can be far off.", "Spin–orbit coupling more than halves the gap in r²SCAN+rVV10, so these values, which leave it out, may be far off."]}, "run_times": {"this_property": ["HSE06 single point (7 atoms, 49 k-points): 12 s on 16 vCPUs (AMD EPYC).", "HSE06 DFPT permittivity and Born charges with their ground state (7 atoms, 49 k-points): 15 min on 16 vCPUs (AMD EPYC).", "Together these used 3.9 vCPU-hours."]}}